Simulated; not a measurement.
{"formula": "NaCaPt2P2", "space_group": "Pmc2_1", "property": "Bader charges", "method": {"name": "r²SCAN, with Bader's analysis of the density", "program": "our DFT code", "known_error": "In our tests on over 100 crystals, our DFT code's and VASP's mean charges of an element differed by 0.01 e in the median, and by about 0.3 e at most, in perchlorates, where our DFT code's match a calculation with all the electrons."}, "notes": ["Sites are numbered by element in the order of the structure's list, and are given only where an element's atoms differ by 0.05 e or more.", "A Bader charge is not an oxidation state: in a salt it's usually smaller, and in an alloy it also counts how the atoms share the space.", "Our own script averages the atoms' charges, and gives any maximum of the density on a bond between two like atoms of a non-metal or metalloid to those atoms.", "Electrons between the atoms, as in an electride, count as an atom's unless the density has a maximum there.", "The values leave out spin–orbit coupling."], "structure": {"cell": {"a": 4.41, "b": 8.203, "c": 6.503}, "sites": [["Na", "2a", 0, 0.129, 0], ["Ca", "2a", 0, 0.4119, 0.4319], ["Pt", "2b", 0.5, 0.1634, 0.37], ["Pt", "2b", 0.5, 0.3431, 0.7465], ["P", "2b", 0.5, 0.0732, 0.6958], ["P", "2b", 0.5, 0.38, 0.1173]], "relaxed_in": "r²SCAN", "starting_structure": "a calculated one, made by putting other elements into a structure from the Materials Project or the Crystallography Open Database and relaxing it with the learned potential PET-OMat"}, "values": {"mean_charges_e": {"Na": 0.85, "Ca": 1.44, "Pt": -0.73, "P": -0.41}, "charges_of_unlike_sites_e": {"P1": -0.1, "P2": -0.72}, "mean_basin_volumes_Å3": {"Na": 9.0, "Ca": 13.2, "Pt": 25.9, "P": 21.8}}, "ground_state": {"method": "r²SCAN", "program": "our DFT code", "energy_above_hull_meV_per_atom": 16, "magnetic_order": "none"}, "run_times": {"this_property": ["Our DFT code, r²SCAN single point with Bader charges (12 atoms, 360 k-points): 77 s on 4 vCPUs (Intel Xeon)."]}}